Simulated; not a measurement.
{"formula": "Y4ZrIn5", "space_group": "P4/mmm", "property": "relaxed structure and formation energy", "method": {"name": "r²SCAN", "program": "dft", "known_error": "On alloys and other crystals with few anions or none in our tests, it missed measured formation enthalpies by 0.05 eV per atom and volumes by 1.5% on average. Its competing phases and elements may have used any of our builds. Put on one zero, their energies agreed within 0.13 meV per atom in nine of ten, but about one magnetic run in fifty ended in another state."}, "notes": ["The hull is built from a list of measured and predicted phases of these elements, in the same method. Most of those were relaxed by a learned potential and then loosely by DFT, which in a few left the potential's cell as it was.", "In our tests the cohesive energies of 22 transition metals missed by 0.4 eV per atom on average, and a compound carries its elements' errors in proportion.", "The states at the Fermi level are averaged over about 0.1 eV.", "A label such as Y1 counts that element's sites, in the structure's order.", "The formation energy is relative to hcp Y (ferromagnetic in r²SCAN, unlike the real metal; the moments lower that metal by about 40 meV per Y atom), ω-Zr (lower in r²SCAN than its usual form) and tetragonal In.", "Our list of phases has no other structure of this formula, so none was compared."], "caution": "Some of these results are doubtful; see the notes after them.", "structure": {"cell": {"a": 3.383, "c": 22.101}, "sites": [["Y", "2g", 0, 0, 0.1944], ["Y", "2g", 0, 0, 0.3981], ["Zr", "1a", 0, 0, 0], ["In", "1d", 0.5, 0.5, 0.5], ["In", "2h", 0.5, 0.5, 0.0926], ["In", "2h", 0.5, 0.5, 0.2965]], "relaxed_in": "r²SCAN", "before_relaxation": {"source": "a calculated one from the Alexandria database", "space_group": "P4/mmm", "cell": {"a": 3.537, "c": 20.54}, "sites": [["Y", "2g", 0, 0, 0.1938], ["Y", "2g", 0, 0, 0.3976], ["Zr", "1a", 0, 0, 0], ["In", "1d", 0.5, 0.5, 0.5], ["In", "2h", 0.5, 0.5, 0.0918], ["In", "2h", 0.5, 0.5, 0.2957]]}}, "values": {"formation_energy_eV_per_atom": -0.553, "energy_above_hull_meV_per_atom": 30, "cohesive_energy_eV_per_atom": 3.97, "band_gap_eV": 0.0, "states_at_fermi_level_per_eV_per_atom": 0.61, "unenhanced_sommerfeld_coefficient_mJ_per_K2_per_mol_of_atoms": 1.43, "density_g_per_cm3": 6.7, "volume_Å3_per_atom": 25.3, "magnetic_order": "antiferromagnetic", "kind_of_order_is_decided_in_this_method": false, "net_moment_μB_per_formula_unit": 0.0, "dimensions_of_bonding": 3, "is_polar": false, "nearest_neighbours_Å": {"Zr–In": 3.15, "Y–In": 3.28}, "neighbours": {"Y1": "8 In (4 at 3.28 and 4 at 3.29 Å) and 4 Y at 3.38 Å [cuboctahedron]", "Y2": "8 In (4 at 3.28 and 4 at 3.29 Å) and 4 Y at 3.38 Å [cuboctahedron]", "Zr": "8 In at 3.15 Å and 4 Zr at 3.38 Å [cuboctahedron]", "In1": "8 Y at 3.29 Å and 4 In at 3.38 Å [cuboctahedron]", "In2": "4 Zr at 3.15 Å, 4 Y at 3.28 Å and 4 In at 3.38 Å [cuboctahedron]", "In3": "8 Y (4 at 3.28 and 4 at 3.29 Å) and 4 In at 3.38 Å [cuboctahedron]"}, "lowest_mixture_of_other_formulas": [{"formula": "YIn", "space_group": "Cmcm", "share_of_atoms": 0.8, "formation_energy_eV_per_atom": -0.621, "structure_is_by_analogy": true}, {"formula": "ZrIn", "space_group": "P4/mmm", "share_of_atoms": 0.2, "formation_energy_eV_per_atom": -0.434, "structure_is_from": "the Materials Project"}], "energy_above_that_mixture_meV_per_atom": 30}, "notes_on_the_results": {"notes": ["DFT reaches this structure both by itself and after a learned potential has taken the relaxation's first steps. No distortion of lower symmetry was looked for, except any that an order of spins or orbitals brings, so the crystal may be unstable against one.", "The YIn in the mixture lies 17 meV per atom below a measured form, which is in space group Pm-3m (COD 1539397).", "The magnetic order is undecided, since the lowest states are too close to rank with confidence. DFT often gives a metal weak moments that the real one lacks, so this one's may not be real."]}, "run_times": {"relaxation_and_ground_state": ["The learned potential PET-MAD, first guess at the structure, which DFT may not use (10 atoms): 12 s on 4 vCPUs (Intel Xeon).", "r²SCAN single point, 17 runs (10 atoms): from 5 s (128 k-points, light settings) to 30 s (128 k-points, spin-polarised, light settings) on 4 vCPUs (AMD EPYC), summing to 4.9 min.", "r²SCAN single point, 24 runs (spin-polarised): from 11 s (20 atoms, 64 k-points, light settings) to 58 s (20 atoms, 81 k-points, light settings) on 16 vCPUs, summing to 8.6 min.", "r²SCAN relaxation, 4 runs (10 atoms, spin-polarised): from 11 s (64 k-points, 2 steps) to 30 s (64 k-points, 6 steps) on 16 vCPUs (Intel Xeon), summing to 84 s.", "r²SCAN single point with band energies (10 atoms, 484 k-points, bands at 100 k-points, spin-polarised): 48 s on 16 vCPUs (Intel Xeon).", "Together these used 3.2 vCPU-hours."]}}